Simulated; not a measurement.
{"formula": "TiCu2Zn3", "space_group": "P6_3/mmc", "property": "optical response and colour of a metal", "method": {"name": "r²SCAN", "program": "dft", "known_error": "In our tests on 21 metals, its reflectance near 633 nm missed the measured one by 4 percentage points in the median, but by 19 to 28 in copper, TiN and AuAl₂, and in an earlier test by 38 in VN."}, "notes": ["The spectrum is that of independent particles, without local fields or spin–orbit coupling. The free electrons' damping isn't calculated, but taken as 0.1 eV. The transitions between bands are smeared by 0.1 eV, and their lifetimes, which would smooth peaks and dips, are left out.", "A reflectance is a flat surface's at normal incidence, and the colour is that of its mirror reflection in daylight. They and ε are means over polarisations. The film is free-standing and has that mean ε, and the sunlight is AM1.5G. The sphere is far smaller than the wavelength, and a value for a range is a mean over photon energy. The dip is the lowest clear local minimum from 390 to 750 nm, and its place is only rough.", "r²SCAN puts the filled d bands of Cu too high, so any transitions from them begin too low, in a true metal by some tenths of an eV.", "The lowest plasmon is taken as the first energy at which ε₁ rises through zero with an ε₂ under 2, or under 5 if that zero is sharp. The strongest peak of energy loss can lie far higher. Over 8 eV ε₁ often grazes zero, so the plasmon can be many eV wide, and another zero could have counted. Its energy hasn't been tested against measurement."], "structure": {"cell": {"a": 4.16, "c": 10.926}, "sites": [["Ti", "2b", 0, 0, 0.25], ["Cu", "4f", "1/3", "2/3", 0.1331], ["Zn", "2a", 0, 0, 0], ["Zn", "4f", "1/3", "2/3", 0.6124]], "relaxed_in": "r²SCAN", "starting_structure": "a calculated one from the Alexandria database"}, "values": {"unscreened_plasma_energy_of_free_electrons_eV": 4.4, "least_unscreened_plasma_energy_over_polarisations_eV": 4.1, "polarisation_of_plasmon_and_onset": "along c", "lowest_plasmon_eV": 13.67, "interband_onset_eV": null, "reflectance_percent": {"450 nm": 44, "550 nm": 42, "633 nm": 51, "650 nm": 53}, "permittivity_at_633_nm": {"ε1": -2.7, "ε2": 14}, "dip_in_reflectance": {"wavelength_nm": 520, "reflectance_percent": 42}, "interband_ε2": {"0.5 eV": 85, "0.75 eV": 53, "1 eV": 31, "1.25 eV": 26, "1.5 eV": 20, "2 eV": 13, "3 eV": 17, "5 eV": 8.6}, "plasmonic_quality_−ε1/ε2_at_633_nm": 0.2, "colour_CIELAB": {"L*": 72, "a*": 6, "b*": 0, "C*": 6}, "sunlight_absorbed_by_an_opaque_piece_percent": 43, "daylight_through_a_10_nm_film_percent": 36, "width_of_hyperbolic_range_eV": 0.0, "absorption_of_a_small_sphere_in_water_um2_per_um3": {"400 to 700 nm": 15, "700 to 1350 nm": 6.2}, "mean_interband_ε2_from_800_to_2500_nm": 40}, "ground_state": {"method": "r²SCAN", "program": "dft", "energy_above_hull_meV_per_atom": 65, "magnetic_order": "none"}, "notes_on_the_results": {"notes": ["The free electrons' plasma energy is 4.40 eV (4.1 across c and 4.9 along c). The plasmon is given for light polarised along c, where the crystal conducts best. That polarisation's ε₁ first rises through zero at 3.51 eV, but with an ε₂ of 8.2 that is too damped to count as a plasmon. The lowest zero that is sharp, or has little loss, is the plasmon at 13.67 eV.", "Up to 8 eV, the mean ε₂ of the transitions between bands has local peaks of 85 at 0.5 eV and 19 at 3.3 eV. For light polarised along c, the ε₂ of the transitions between bands is already over 1 at 0.3 eV, the lowest energy that is looked at, so no onset is given. A clear window, in which it stays under 1 just above the plasmon, is looked for only where the plasmon lies under 5 eV.", "At 633 nm, by axis, ε is 0.07 + 12i across c and −8.4 + 17i along c. Depending on the polarisation, it reflects 45% across c and 62% along c, a contrast of 17 points.", "The absorption of a small sphere of it in water has no strong, clear peak between 0.5 and 5 eV, but rises to 59 μm² per μm³ by 5 eV. The sphere's plasmon needs ε₁ near −3.5 and a small ε₂.", "From 1.96 eV to 3.40 eV, ε₁ is negative for one polarisation and positive for another, and that is the widest of several such stretches. But to count as hyperbolic it has to be larger in size than ε₂ in both, and no such range is 0.05 eV wide. Within that stretch it comes nearest at 2.17 eV, where ε is 3.4 + 10i across c and −4.7 + 14i along c."]}, "run_times": {"this_property": ["r²SCAN single point with independent-particle optics (12 atoms, 484 k-points, 150 bands, k·p interpolation between the k-points): 1.8 min on 4 vCPUs (Intel Xeon)."]}}